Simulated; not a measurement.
{"formula": "Ga3BN4", "space_group": "Cm", "property": "band gap under pressure", "method": {"name": "r²SCAN, from cells of slightly less and more volume with the shape and atoms relaxed, at 0 K", "program": "dft", "known_error": "In our tests of r²SCAN on nine mostly stiff crystals without moments, the gap's dE/d ln V was on average 1.0 eV from the measured one and its dE/dP 7 meV per GPa, though a soft crystal's error per GPa can be many times that."}, "notes": ["The remaining notes are on the crystal's structure and ground state.", "The gap in r²SCAN is typically 20 to 30% too narrow, by our tests."], "caution": "Some of these results are doubtful; see the notes after them.", "structure": {"cell": {"a": 11.122, "b": 3.045, "c": 5.264, "beta": 117}, "sites": [["Ga", "2a", 0, 0, 0], ["Ga", "2a", 0.2404, 0, 0.5795], ["Ga", "2a", 0.4822, 0, 0.4809], ["B", "2a", 0.7351, 0, 0.0501], ["N", "2a", 0.0517, 0, 0.3894], ["N", "2a", 0.2871, 0, 0.256], ["N", "2a", 0.5748, 0, 0.8993], ["N", "2a", 0.8011, 0, 0.8373]], "relaxed_in": "r²SCAN", "starting_structure": "an ordered model of a disordered alloy, made by putting other elements into a structure from the Materials Project or the Crystallography Open Database and relaxing it with the learned potential PET-OMat"}, "values": {"gap_slope_with_pressure_meV_per_GPa": 24.7, "gap_slope_with_log_volume_eV": -5.36, "least_direct_gap_slope_with_log_volume_eV": -5.36, "hydrostatic_bulk_modulus_GPa": 217}, "ground_state": {"method": "r²SCAN", "program": "dft", "energy_above_hull_meV_per_atom": 271, "band_gap_eV": 2.77, "magnetic_order": "none"}, "notes_on_the_results": {"notes": ["With 2% less and more volume (steps of 0.02 in ln V), and the shape and atoms relaxed, the pressure changes by +4.52 and −4.15 GPa, which is a bulk modulus of 217 GPa. Each 1% of volume changes a by 0.28%, b by 0.41% and c by 0.31%, and the angles too.", "The r²SCAN gap changes by +104 meV when squeezed and by −111 meV when stretched, so dE/d ln V is −5.36 eV and dE/dP is 24.7 meV per GPa.", "The gap stays direct, so the least direct gap has nearly the same slope.", "A small strain leads to a lower energy, so the structure may be unstable, and these results are for it with its symmetry kept.", "The remaining notes are on the crystal's structure and ground state.", "Another structure of this formula, one from the Materials Project in space group P-43m, lies 45 meV per atom below the crystal."]}, "run_times": {"this_property": ["r²SCAN relaxation in a fixed cell, 7 runs (8 atoms, 480 k-points): from 6 s (1 step) to 13 s (5 steps) on 16 vCPUs (AMD EPYC), summing to 69 s.", "r²SCAN single point with band energies, 3 runs (8 atoms, bands at 91 k-points): from 10 s (135 k-points) to 12 s (120 k-points) on 4 vCPUs (AMD EPYC), summing to 32 s.", "Together these used 21 vCPU-minutes."]}}